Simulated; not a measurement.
{"formula": "BaMn2Se3", "space_group": "Cmcm", "property": "band gap", "method": {"name": "HSE06, without phonons or spin–orbit coupling", "program": "dft", "known_error": "In our tests on eight chalcogenides of divalent manganese, HSE06 missed the measured gap by 0.3 eV on average, and was about 1 eV too narrow in the one oxide."}, "notes": ["Whether the gap is direct is judged in the zone of the magnetic cell, which is twice as large as the crystal's primitive cell and folds its bands.", "The remaining notes are on the crystal's structure and ground state.", "r²SCAN+rVV10 can choose the wrong magnetic order, or give one to a crystal that really has none."], "values": {"band_gap_eV": 2.09, "gap_type": "indirect", "least_direct_gap_eV": 2.15}, "structure": {"cell": {"a": 4.179, "b": 14.121, "c": 10.056}, "sites": [["Ba", "4c", 0, 0.2489, 0.25], ["Mn", "4a", 0, 0, 0], ["Mn", "4c", 0, 0.5276, 0.25], ["Se", "4c", 0, 0.9291, 0.25], ["Se", "8f", 0, 0.3706, 0.5515]], "relaxed_in": "r²SCAN+rVV10", "starting_structure": "a calculated one from the Open Quantum Materials Database"}, "ground_state": {"method": "r²SCAN+rVV10", "program": "dft", "energy_above_hull_meV_per_atom": 26, "band_gap_eV": 1.31, "magnetic_order": "antiferromagnetic"}, "run_times": {"this_property": ["HSE06 single point with band energies (24 atoms, 12 k-points, bands at 7 k-points, spin-polarised): 53 s on 32 vCPUs (AMD EPYC)."]}}